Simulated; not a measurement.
{"formula": "BaIrF6", "space_group": "R-3", "property": "quasiparticle band gap", "method": {"name": "G₀W₀ from r²SCAN, without phonons or spin–orbit coupling", "program": "VASP 6.6.1", "known_error": "We have no test on such magnets, and in our tests on 16 magnetic insulators of 3d metals, G₀W₀ from r²SCAN missed the measured gap, mostly an optical one, by 0.35 eV on average and by 1.1 at worst, and was usually too narrow. Our tests of G₀W₀ on magnets broadened the response by 0.4 eV, and not by 0.1 as here, and didn't use VASP's spectral method."}, "notes": ["The least direct gap is taken within one spin.", "Spin–orbit coupling on Ir could move the gap by tenths of an eV or more, either way.", "Excitations within a partly filled d shell can absorb light far below this gap.", "VASP gives the quasiparticle levels, in the ground state's magnetic order, and our own scripts extrapolate them in k-points and basis and interpolate them between k-points.", "Coordinates of k are in the reciprocal axes of the conventional cell.", "The remaining notes are on the crystal's structure and ground state.", "The magnetic orders were compared without spin–orbit coupling, which is strong on Ir, and can change which is lowest.", "r²SCAN can choose the wrong magnetic order, or give one to a crystal that really has none."], "caution": "Some of these results are doubtful; see the notes after them.", "structure": {"cell": {"a": 7.387, "c": 7.267}, "sites": [["Ba", "3a", 0, 0, 0], ["Ir", "3b", 0, 0, 0.5], ["F", "18f", 0.068, 0.2318, 0.6664]], "relaxed_in": "r²SCAN", "starting_structure": "a measured one from the Crystallography Open Database"}, "values": {"band_gap_eV": 3.14, "gap_type": "indirect, but nearly direct", "least_direct_gap_eV": 3.18, "least_direct_gap_at": "zone-boundary point k = (0.5, 0.5, 0)", "numerical_error_eV": 0.07, "band_gap_with_spin_orbit_eV": null, "band_gap_in_r²SCAN_eV": 0.58, "distance_between_the_two_spins'_valence_tops_eV": 0.28, "distance_between_the_two_spins'_conduction_bottoms_eV": 2.84, "quasiparticle_weight_at_valence_top": 0.7, "quasiparticle_weight_at_conduction_bottom": 0.68}, "ground_state": {"method": "r²SCAN", "program": "our DFT code", "energy_above_hull_meV_per_atom": 0, "band_gap_eV": 0.58, "band_gap_with_spin_orbit_eV": null, "magnetic_order": "ferromagnetic", "kind_of_order_is_decided_in_this_method": false}, "notes_on_the_results": {"notes": ["Both edges belong to the minority spin.", "Other k-points, in another valley or along a flat band, lie so near an edge in energy that whether the gap is direct is too close to tell.", "The valence top of the minority spin lies 0.28 eV above the other spin's, and the conduction bottom of the minority spin lies 2.84 eV below the other spin's. The two bottoms lie 2.53 eV apart in r²SCAN.", "By their charge within the atoms' spheres, the states at the top are 63% Ir d and 28% F p, and those at the bottom 67% Ir d and 23% F p. Those at the other spin's bottom are 62% Ir d and 23% F p. In these runs r²SCAN's own gap is 0.58 eV. The electrons' permittivity ε∞, in the RPA on r²SCAN's orbitals, is 2.7 on the finest mesh. The quasiparticles' weights Z are 0.70 at the top and 0.68 at the bottom.", "Convergence: meshes of 8, 12 and 27 k-points, with the screening and the empty bands cut off at 100 eV, put the two edge states 3.06 eV apart. Extrapolating the mesh changes that by −0.01 eV, and extrapolating the basis by +0.10 eV. These steps are numerical, and only their sum is G₀W₀'s gap. The basis's effect was found on a coarse mesh, with cutoffs of up to 400 eV, and carried to these states by a fit on their orbitals. The gap's numerical error is about ±0.07 eV, mostly from the basis. The error of the conduction bottoms' distance is about ±0.06 eV.", "With spin–orbit coupling and the spins along c, the gap is 3.18 eV and the two spins' conduction bottoms lie 2.90 eV apart. The shifts are those of like states in self-consistent r²SCAN+U, at the edges' k-points and others near them in energy. That run has a U of 4 eV, starts from the collinear filling of the d orbitals, and tries no other. These values with the coupling are unsure, since on Ir the coupling may be strong enough to reorder a shell or to bring another level to the gap, which such shifts would miss.", "The main G₀W₀ runs broaden the response by 0.1 eV, on 512 frequencies, and find the self-energy by VASP's spectral method, with their GW step on an unpatched build. Those for the basis's effect, of which only the differences are used, broaden it by 0.4 eV, on 128, with the same method and build. The numerical error has no term for either broadening, which can leave the gap too wide where the starting gap is narrow.", "The remaining notes are on the crystal's structure and ground state.", "Learned potentials relaxed some other structures of this formula and put them higher, and DFT didn't calculate them, so one may still be lower.", "The magnetic order is undecided, since the lowest states are too close to rank with confidence.", "A distortion to a lower symmetry strains the crystal by up to 2.4% and shifts atoms by up to 0.02 Å, which is averaged out in the structure that is given."]}, "run_times": {"this_property": ["Our DFT code, r²SCAN single point with band energies (8 atoms, 360 k-points, bands at 17 k-points, spin-polarised): 36 s on 4 vCPUs (Intel Xeon)."]}}